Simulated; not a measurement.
{"formula": "Rb2Ag(SCN)3", "space_group": "P2_1/c", "property": "band gap", "method": {"name": "HSE06, without phonons or spin–orbit coupling, but for the values that name the coupling", "program": "dft", "known_error": "In our tests on crystals other than halides to which it gave 4 to 6 eV, HSE06 missed 14 measured band gaps by 0.4 eV on average, nearly always too narrow, and 28 edges of absorption by as much, either way."}, "notes": ["Coordinates of k are in the reciprocal axes of the conventional cell."], "structure": {"cell": {"a": 9.31, "b": 16, "c": 7.802, "beta": 107.76}, "sites": [["Rb", "4e", 0.1406, 0.0079, 0.3223], ["Rb", "4e", 0.3047, 0.1568, 0.956], ["Ag", "4e", 0.2607, 0.7422, 0.2719], ["C", "4e", 0.0135, 0.1883, 0.5721], ["C", "4e", 0.2479, 0.5486, 0.3785], ["C", "4e", 0.4397, 0.1515, 0.4925], ["N", "4e", 0.0702, 0.122, 0.5933], ["N", "4e", 0.1781, 0.5166, 0.463], ["N", "4e", 0.3498, 0.1622, 0.3512], ["S", "4e", 0.063, 0.7179, 0.4551], ["S", "4e", 0.3466, 0.5909, 0.259], ["S", "4e", 0.4379, 0.6354, 0.8082]], "relaxed_in": "r²SCAN", "starting_structure": "a calculated one from the Materials Project"}, "values": {"band_gap_eV": 4.28, "gap_type": "indirect", "valence_top_at": "zone-boundary point k = (0.5, 0, 0)", "conduction_bottom_at": "Γ", "least_direct_gap_eV": 4.32, "least_direct_gap_at": "Γ", "band_gap_with_spin_orbit_eV": 4.27}, "ground_state": {"method": "r²SCAN", "program": "dft", "energy_above_hull_meV_per_atom": 121, "band_gap_eV": 3.54, "magnetic_order": "none"}, "notes_on_the_results": {"notes": ["The gap with spin–orbit coupling is HSE06's, less the 0.01 eV that the coupling takes from the gap in r²SCAN on this structure."]}, "run_times": {"this_property": ["HSE06 single point with band energies (48 atoms, 6 k-points, bands at 6 k-points): 43 s on 32 vCPUs (AMD EPYC).", "r²SCAN+SOC single point with band energies (48 atoms, 12 k-points, with a search for the band edges over many further k-points): 66 s on 16 vCPUs (AMD EPYC).", "Together these used 41 vCPU-minutes.", "Of these, the runs added for a study of the band edges with spin–orbit coupling (methods run: r²SCAN+SOC) used 18 vCPU-minutes.", "A calculation may also rest on runs that weren't added for it."]}}